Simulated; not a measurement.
{"formula": "AgIn3P2Te2", "space_group": "P-4m2", "property": "point defect", "of": {"defect": "Ag on In's site", "site": ["In", "1d", 0, 0, 0.5]}, "method": {"name": "HSE06 supercell at one k-point, with the atoms held where r²SCAN+rVV10 left them after a search in PBEsol, and corrected for its size", "program": "VASP 6.6.1, with our DFT code for the band gap and the permittivities, and pydefect 0.10.1 for the correction", "known_error": "This sort of defect wasn't checked systematically, but donors' levels deeper than 0.1 eV were 0.3 eV from measured ones on average, and anion vacancies' 0.5 eV."}, "notes": ["Charges from 0 to −4 were calculated, in a supercell of 48 atoms whose images lie 9.6 Å apart. There, at one mean-value k-point, away from Γ, VASP relaxed 18 defect structures with PBEsol, and then, with r²SCAN+rVV10, the best at each charge that the defect held. A relaxation stops, often at its first step in the second functional, once it is predicted to gain under 4 meV more in the first or 8 meV in the second, and that gain is counted. One that runs out of steps may have up to 50 meV left. The size correction (after Kumagai and Oba) uses a static permittivity of 11.1 to 11.6 by axis, from our DFT code's perturbation theory with r²SCAN. That functional gives this crystal a direct gap of only 0.35 eV, so the permittivity is a rough one, from a coarse k-mesh that avoids the points of high symmetry. Of two sites it is on the one that is lowest at a charge of −2, by 0.17 eV in PBEsol. Its other charges were started only there, and on another site its levels may differ.", "Each charge's spin was chosen at a k-point that splits degenerate levels, and in PBEsol unless another came close there, so a higher one may be the true one. Only the nearest neighbours are listed, so longer bonds may be left out.", "A shallow level's depth isn't the hybrid's own, since the model takes its mass and permittivity from the study in r²SCAN.", "The remaining notes are on the crystal's structure and ground state.", "The ground state's two gaps alone don't show whether spin–orbit coupling has inverted the bands.", "r²SCAN+rVV10 puts Cu's and Ag's filled d levels too high, so such a compound's gap is typically 0.6 to 1.1 eV too narrow, and can close.", "With spin–orbit coupling a gap in r²SCAN+rVV10 is usually too narrow, unless the bands are inverted, so it needn't be nearer the real one than the gap without."], "caution": "Some of these results are doubtful; see the notes after them.", "structure": {"cell": {"a": 4.301, "c": 12.629}, "sites": [["Ag", "1a", 0, 0, 0], ["In", "1d", 0, 0, 0.5], ["In", "2f", 0.5, 0.5, 0.2755], ["P", "2g", 0, 0.5, 0.3877], ["Te", "2g", 0, 0.5, 0.8642]], "relaxed_in": "r²SCAN+rVV10", "starting_structure": "a calculated one, made by putting other elements into a structure from the Materials Project or the Crystallography Open Database and relaxing it with the learned potential PET-OMat"}, "values": {"host_band_gap_eV": 0.72, "stable_charges": [0, -1, -2], "further_charges_may_be_stable": true, "transition_levels": [{"charges": "0/-1", "above_valence_band_eV": 0.05, "below_conduction_band_eV": 0.68, "kind": "shallow acceptor"}, {"charges": "-1/-2", "above_valence_band_eV": 0.2, "below_conduction_band_eV": 0.52, "kind": "shallow acceptor"}]}, "ground_state": {"method": "r²SCAN+rVV10", "program": "our DFT code", "energy_above_hull_meV_per_atom": 25, "magnetic_order": "none"}, "notes_on_the_results": {"notes": ["VASP then ran HSE06 on two of the defect's structures and on the perfect cell, with the atoms held. Those are the states that were stable in r²SCAN or might become so, with any other spin that lay lowest in PBEsol but that neither of the two could hold, and the hybrid hasn't tested any other charge. The valence-band top is the perfect cell's highest level, moved by r²SCAN's step from its k-point to the true top, and the gap of 0.7 eV is HSE06's by our DFT code. These values leave out spin–orbit coupling, which narrows the ground state's gap by 0.12 eV.", "As the Fermi level rises through the gap, the defect's charge goes from 0 to −1, then −2. (0/−1) is shallow: no deeper state of its hole was found, and a hydrogen-like model with a calculated band mass of 0.47 free-electron masses binds it by roughly 0.049 eV. (−1/−2) is shallow: no deeper state of its hole was found, and a hydrogen-like model with a calculated band mass of 0.47 free-electron masses binds it by roughly 0.2 eV. No positive state was found to be stable in the gap.", "Counting from the valence-band top, the study from r²SCAN+rVV10's energies, in the same gap, has (0/−1) shallow, about 0.049 eV from the valence-band top by a hydrogen-like model; (−1/−2) shallow, about 0.2 eV from the valence-band top by a hydrogen-like model.", "At a charge of −2, it has 4 P at 2.50 Å, where In had 4 P at 2.58 Å.", "In HSE06 some of the charge is in a band at a charge of −1, so that state is left out.", "Where Ag has a partly filled d or f shell, its levels are less sure, since its structures and spins come from semilocal functionals, and a hybrid too can misplace such a shell. No run was made at a positive charge, since the search stops where PBEsol shows no level of the defect's own for more holes, so such a state isn't ruled out.", "These further numbers aren't settled. A state at a charge of −1 isn't counted, since some of the charge is in a band. If it is counted, then by HSE06's own states, at −1 and −2, (−1/−2) lies 0.23 eV above the valence-band top. The energy of so spread a hole depends on the cell. At its one k-point, the perfect crystal's highest filled level lies 0.08 eV below the valence-band top, and the hole gains up to 0.09 eV by exchange with itself."]}, "run_times": {"this_property": ["Our DFT code, r²SCAN single point, 2 runs (8 atoms): 6 s (36 k-points) and 9 s (144 k-points) on 4 vCPUs (AMD EPYC 9R45).", "Our DFT code, r²SCAN single point with band energies, 4 runs (8 atoms): from 10 s (100 k-points, bands at 3 k-points) to 29 s (100 k-points, bands at 78 k-points) on 4 vCPUs (Intel Xeon), summing to 65 s.", "Our DFT code, HSE06 single point with band energies (8 atoms, 147 k-points, bands at 4 k-points): 2.3 min on 16 vCPUs (AMD EPYC).", "Our DFT code, HSE06 single point (8 atoms, 147 k-points): 84 s on 16 vCPUs (Intel Xeon).", "Our DFT code, r²SCAN DFPT permittivity and Born charges with their ground state (8 atoms, 36 k-points): 3.2 min on 4 vCPUs (Intel Xeon 6975P-C).", "Our DFT code, r²SCAN DFPT Γ-point phonons with their ground state (8 atoms, 36 k-points): 26 min on 4 vCPUs (Intel Xeon Platinum 8375C).", "pydefect, finite-size charge corrections, 18 runs: 2 s each on 4 vCPUs, summing to 36 s.", "Its runs, timed or not, include those on the perfect crystal, and the semilocal search for the defect's structures."]}}